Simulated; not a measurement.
{"material": "amorphous Si₀.₉Sr₀.₁O₁.₉ on GaN", "family": "amorphous insulators on GaN and silicon carbide", "design": {"channel": "GaN", "host": "Si", "guest": "Sr", "share": 0.1, "nitrogen": 0}, "what": "one cell of amorphous Si₀.₉Sr₀.₁O₁.₉", "formula": "Sr4O76Si36", "method": "Quenched from the melt with the learned potential PET-MAD, which also gave the vibrations, and relaxed with its cell in r²SCAN (our DFT code). The gap with vibrations is from one snapshot, so its difference from the gap at rest is noisy. A gap is at Γ. It passes over one filled level for every 20 anions, and up to as many empty ones that are spread over fewer than ten atoms. The optical permittivity is from r²SCAN in VASP.", "check_against_measurements": {"summary": "Barriers for holes were compared with 18 photoemission values from three groups, mostly of simple oxides on GaN. A change of insulator within one group's values was 0.63 eV off, against 1.03 eV for predicting no change, but among the metal oxides alone it was hardly better than predicting no change. Barriers for electrons failed the same check (1.6 eV off, no better than no change), and oxynitrides, the interface's own dipole and the other properties are unchecked.", "properties": {"barrier for holes": {"bar": "missed, with an error in a change of 0.63 eV, where 0.5 was allowed and predicting no change gives 1.03", "least_change_taken_as_resolved": "0.65 eV"}}, "failed": {"barrier for electrons": "an error in a change of 1.63 eV, against a bar of 0.50 and 1.60 for predicting no change"}}, "known_limit": "Against 12 measured cases on GaN and SiC, ten of this method's conduction edges were within about 0.8 eV, as often high as low. MgO's was about 3 eV too low, and that of an oxide of Al and Ti 1.5 eV too high. So a change in the barrier for electrons between insulators was no better than predicting none.", "caveats": ["By our own rule, a cell is partly crystallised if its cations' strongest Bragg peak is over half a perfect crystal's. Glassy ones have 0.15 to 0.4 of it, and some lie between.", "The hybrid's gaps of these glasses can miss those of real films by about 2 eV either way. Silica's is 9.9 eV against a measured 8.9 (Afanas'ev and Stesmans, 2000), and MgO's barriers on GaN are 2.3 eV for holes and 0.1 for electrons, against a measured 1.2 and 2.8 (Supardan and colleagues, 2019)."], "quench_ps": 13.8, "partly_crystallised": false, "density_g_cm3": 2.408, "optical_permittivity_zz": 2.171, "gap_ev": {"r2scan": 5.078, "hse06": 6.144, "dielectric_dependent_pbe0": 8.967, "dielectric_dependent_pbe0_with_vibrations": 8.801}, "cations": {"Si": {"anions_around": 4.0, "median_bond_angstrom": 1.62}, "Sr": {"anions_around": 5.0, "median_bond_angstrom": 2.568}}, "largest_force_left_ev_angstrom": 0.038, "structure_from_learned_potential": {"lattice_angstrom": [[12.134, 0.0, 0.0], [0.0, 12.134, 0.0], [0.0, 0.0, 12.134]], "sites_fractional": [["Si", 0.7631, 0.6387, 0.6356], ["O", 0.4498, 0.0369, 0.9211], ["O", 0.8706, 0.2292, 0.8717], ["O", 0.2262, 0.5048, 0.5955], ["O", 0.1258, 0.9873, 0.7978], ["O", 0.0622, 0.1497, 0.9323], ["Si", 0.7642, 0.7317, 0.2548], ["Si", 0.9084, 0.2198, 0.431], ["O", 0.1013, 0.6364, 0.476], ["Si", 0.6448, 0.0896, 0.6741], ["O", 0.384, 0.8799, 0.499], ["O", 0.0809, 0.6506, 0.6855], ["Si", 0.2978, 0.1915, 0.2826], ["Sr", 0.3107, 0.8412, 0.9498], ["O", 0.0054, 0.4764, 0.5897], ["O", 0.7886, 0.5214, 0.5724], ["O", 0.639, 0.6413, 0.6859], ["Sr", 0.9925, 0.8126, 0.4098], ["O", 0.3079, 0.7466, 0.1237], ["O", 0.2582, 0.8563, 0.6763], ["Si", 0.2795, 0.4794, 0.0236], ["Si", 0.7439, 0.4535, 0.1416], ["O", 0.2469, 0.9126, 0.2672], ["O", 0.4066, 0.7726, 0.312], ["Si", 0.7926, 0.2771, 0.7757], ["Si", 0.0439, 0.4966, 0.9575], ["O", 0.0191, 0.3669, 0.9511], ["O", 0.6968, 0.6604, 0.3561], ["O", 0.8867, 0.682, 0.2224], ["O", 0.622, 0.1217, 0.3212], ["O", 0.5823, 0.8268, 0.4403], ["O", 0.2113, 0.9922, 0.9955], ["O", 0.2021, 0.1203, 0.2149], ["O", 0.1249, 0.4962, 0.3202], ["Si", 0.0536, 0.0363, 0.5157], ["Si", 0.3419, 0.5554, 0.5386], ["O", 0.3847, 0.5612, 0.9947], ["O", 0.8522, 0.3978, 0.2024], ["O", 0.9748, 0.9385, 0.547], ["Si", 0.9467, 0.303, 0.1926], ["Si", 0.4029, 0.3224, 0.8981], ["O", 0.8823, 0.3439, 0.4773], ["Si", 0.1761, 0.4069, 0.2354], ["O", 0.8611, 0.6628, 0.7207], ["O", 0.4805, 0.8102, 0.6805], ["O", 0.4242, 0.1793, 0.2426], ["Si", 0.4222, 0.1014, 0.8075], ["Si", 0.6677, 0.1647, 0.4415], ["O", 0.7386, 0.1799, 0.7044], ["O", 0.1838, 0.7168, 0.3021], ["Si", 0.5367, 0.9792, 0.0107], ["Si", 0.7017, 0.7713, 0.4351], ["Si", 0.9834, 0.6597, 0.7752], ["Si", 0.5573, 0.7265, 0.7511], ["O", 0.7628, 0.7418, 0.5486], ["Si", 0.4647, 0.5393, 0.8863], ["O", 0.0054, 0.1612, 0.5024], ["O", 0.4136, 0.4347, 0.8221], ["Si", 0.884, 0.4222, 0.5836], ["Si", 0.9326, 0.8403, 0.927], ["Si", 0.8958, 0.6398, 0.0919], ["O", 0.251, 0.4815, 0.1525], ["Si", 0.3648, 0.8078, 0.6106], ["O", 0.0038, 0.5641, 0.0672], ["O", 0.9251, 0.2279, 0.0845], ["O", 0.5309, 0.1231, 0.7351], ["O", 0.7909, 0.5614, 0.0714], ["O", 0.6359, 0.2873, 0.4649], ["O", 0.7926, 0.8301, 0.3517], ["O", 0.8264, 0.8815, 0.8608], ["O", 0.332, 0.0359, 0.7369], ["O", 0.2591, 0.3186, 0.2922], ["O", 0.165, 0.0415, 0.5916], ["O", 0.6874, 0.7667, 0.1595], ["O", 0.5858, 0.5083, 0.9334], ["O", 0.176, 0.5187, 0.9502], ["Si", 0.9706, 0.2413, 0.9593], ["O", 0.0101, 0.77, 0.8426], ["O", 0.6314, 0.7959, 0.8346], ["Sr", 0.5152, 0.6875, 0.1308], ["Sr", 0.6034, 0.4634, 0.4167], ["O", 0.6966, 0.3538, 0.8282], ["O", 0.0933, 0.9983, 0.3857], ["O", 0.6551, 0.9824, 0.9463], ["O", 0.0003, 0.944, 0.9712], ["O", 0.3149, 0.3542, 0.9936], ["O", 0.8642, 0.3558, 0.6956], ["O", 0.4546, 0.4956, 0.5445], ["O", 0.6439, 0.4883, 0.2168], ["O", 0.5241, 0.3013, 0.9508], ["O", 0.2842, 0.1076, 0.3902], ["O", 0.49, 0.8584, 0.0301], ["O", 0.898, 0.7519, 0.0211], ["O", 0.3625, 0.2184, 0.8313], ["Si", 0.1046, 0.0215, 0.9293], ["Si", 0.5185, 0.082, 0.2499], ["O", 0.5483, 0.051, 0.1237], ["O", 0.4722, 0.9744, 0.3165], ["O", 0.4674, 0.6542, 0.8212], ["O", 0.6286, 0.0804, 0.5424], ["Si", 0.2024, 0.0279, 0.3148], ["O", 0.801, 0.1441, 0.4346], ["Si", 0.6996, 0.9115, 0.843], ["Si", 0.2151, 0.9841, 0.7], ["Si", 0.1824, 0.6035, 0.3721], ["Si", 0.1061, 0.5618, 0.5905], ["O", 0.3397, 0.6815, 0.5862], ["O", 0.7104, 0.3652, 0.0448], ["O", 0.6839, 0.9726, 0.7258], ["O", 0.305, 0.5709, 0.4078], ["Si", 0.6323, 0.3798, 0.9406], ["O", 0.9841, 0.5519, 0.8526], ["O", 0.9496, 0.2326, 0.3047], ["Si", 0.463, 0.8672, 0.3919], ["Si", 0.2865, 0.7874, 0.2441], ["O", 0.0717, 0.352, 0.1765]]}, "structure_after_r2scan": {"lattice_angstrom": [[11.926, 0.319, -0.007], [0.319, 12.14, 0.17], [-0.007, 0.17, 12.286]], "sites_fractional": [["Si", 0.769, 0.6381, 0.6421], ["O", 0.4524, 0.0451, 0.919], ["O", 0.8683, 0.2222, 0.8812], ["O", 0.243, 0.5006, 0.5997], ["O", 0.1243, 0.9939, 0.7986], ["O", 0.0651, 0.1443, 0.9449], ["Si", 0.7657, 0.7325, 0.2567], ["Si", 0.9035, 0.2261, 0.4319], ["O", 0.101, 0.6284, 0.4814], ["Si", 0.645, 0.0991, 0.6743], ["O", 0.3749, 0.8851, 0.4941], ["O", 0.0886, 0.6356, 0.692], ["Si", 0.2952, 0.188, 0.2791], ["Sr", 0.3098, 0.8171, 0.9516], ["O", 0.0216, 0.461, 0.5929], ["O", 0.8017, 0.5207, 0.5862], ["O", 0.647, 0.6356, 0.6988], ["Sr", 0.997, 0.818, 0.41], ["O", 0.3064, 0.7415, 0.1329], ["O", 0.2663, 0.8629, 0.684], ["Si", 0.2797, 0.4803, 0.0243], ["Si", 0.738, 0.4616, 0.1361], ["O", 0.2369, 0.9109, 0.2691], ["O", 0.4028, 0.7669, 0.319], ["Si", 0.7988, 0.2762, 0.7784], ["Si", 0.0388, 0.4889, 0.9582], ["O", 0.0141, 0.361, 0.9533], ["O", 0.7006, 0.6586, 0.3567], ["O", 0.8873, 0.6751, 0.2208], ["O", 0.6191, 0.1007, 0.3219], ["O", 0.5787, 0.826, 0.4386], ["O", 0.2131, 0.974, 0.9949], ["O", 0.1962, 0.1228, 0.2145], ["O", 0.1246, 0.4994, 0.3198], ["Si", 0.0512, 0.0363, 0.5191], ["Si", 0.3506, 0.561, 0.5395], ["O", 0.3734, 0.5712, 0.989], ["O", 0.8458, 0.4035, 0.2035], ["O", 0.9783, 0.9361, 0.55], ["Si", 0.9465, 0.3081, 0.196], ["Si", 0.4094, 0.3279, 0.8961], ["O", 0.8755, 0.3486, 0.4817], ["Si", 0.1738, 0.4106, 0.2344], ["O", 0.868, 0.6738, 0.7189], ["O", 0.4859, 0.803, 0.6634], ["O", 0.4216, 0.1735, 0.2343], ["Si", 0.4199, 0.1102, 0.8066], ["Si", 0.6582, 0.164, 0.4314], ["O", 0.7361, 0.1872, 0.7094], ["O", 0.1794, 0.7169, 0.3098], ["Si", 0.5349, 0.9748, 0.0078], ["Si", 0.7009, 0.7673, 0.4348], ["Si", 0.9887, 0.6563, 0.778], ["Si", 0.5585, 0.7266, 0.7493], ["O", 0.7581, 0.7366, 0.5495], ["Si", 0.4576, 0.547, 0.8843], ["O", 0.9954, 0.1615, 0.5102], ["O", 0.4096, 0.444, 0.8222], ["Si", 0.8964, 0.4162, 0.5904], ["Si", 0.9364, 0.8358, 0.9245], ["Si", 0.8932, 0.6393, 0.0914], ["O", 0.248, 0.4833, 0.1506], ["Si", 0.3628, 0.81, 0.605], ["O", 0.0008, 0.5563, 0.0663], ["O", 0.9261, 0.2295, 0.0941], ["O", 0.5262, 0.1335, 0.7304], ["O", 0.7843, 0.57, 0.0678], ["O", 0.6083, 0.2853, 0.435], ["O", 0.7933, 0.8257, 0.3535], ["O", 0.8288, 0.8724, 0.8525], ["O", 0.329, 0.0486, 0.7382], ["O", 0.2572, 0.3165, 0.2913], ["O", 0.1642, 0.0433, 0.5924], ["O", 0.6846, 0.7744, 0.165], ["O", 0.581, 0.5124, 0.932], ["O", 0.1722, 0.5074, 0.9471], ["Si", 0.9687, 0.2371, 0.9683], ["O", 0.0205, 0.7609, 0.8471], ["O", 0.6267, 0.8005, 0.8284], ["Sr", 0.5212, 0.6836, 0.1335], ["Sr", 0.6084, 0.4684, 0.4098], ["O", 0.7098, 0.369, 0.8252], ["O", 0.089, 0.0063, 0.389], ["O", 0.657, 0.9734, 0.9462], ["O", 0.9979, 0.9405, 0.9652], ["O", 0.3333, 0.3583, 0.0015], ["O", 0.8818, 0.3411, 0.6981], ["O", 0.4747, 0.5165, 0.5485], ["O", 0.6328, 0.5008, 0.2061], ["O", 0.5377, 0.3008, 0.9361], ["O", 0.284, 0.103, 0.386], ["O", 0.4866, 0.8559, 0.0248], ["O", 0.9007, 0.7532, 0.0229], ["O", 0.3598, 0.2298, 0.8329], ["Si", 0.1054, 0.015, 0.9306], ["Si", 0.5173, 0.0716, 0.2439], ["O", 0.5499, 0.0409, 0.1206], ["O", 0.4631, 0.9664, 0.3056], ["O", 0.4619, 0.6632, 0.8192], ["O", 0.633, 0.0913, 0.5442], ["Si", 0.1978, 0.0296, 0.3151], ["O", 0.7954, 0.1557, 0.4232], ["Si", 0.6991, 0.9098, 0.8395], ["Si", 0.2166, 0.9905, 0.7037], ["Si", 0.1824, 0.5996, 0.3765], ["Si", 0.1155, 0.5516, 0.5953], ["O", 0.327, 0.689, 0.5775], ["O", 0.7125, 0.3722, 0.043], ["O", 0.685, 0.9794, 0.7263], ["O", 0.309, 0.5634, 0.41], ["Si", 0.6385, 0.3857, 0.9348], ["O", 0.9761, 0.5479, 0.8546], ["O", 0.9555, 0.2421, 0.3112], ["Si", 0.4558, 0.865, 0.3895], ["Si", 0.2819, 0.7848, 0.2497], ["O", 0.0691, 0.3592, 0.1765]]}, "run_times": ["r²SCAN and HSE06 on the channel's crystal in our DFT code (4 atoms): 11 s on 16 vCPUs (Intel Xeon).", "melt, quench and vibrations of the glass with PET-MAD, 6 runs (116 atoms): 1,965 to 3,151 s each on 4 vCPUs (AMD EPYC).", "r²SCAN relaxation of the glass in our DFT code, 6 runs (116 atoms): 172 to 852 s each on 16 vCPUs (AMD EPYC, Intel Xeon).", "levels of the glass in our DFT code, once with HSE06 and twice with dielectric-dependent PBE0, 6 runs (116 atoms): 213 to 547 s each on 16 vCPUs (AMD EPYC, Intel Xeon).", "melt and quench of the insulator on the channel with PET-MAD, 10 runs (296 atoms): 1,206 to 2,821 s each on 16 vCPUs (AMD EPYC).", "r²SCAN relaxation of the stack in our DFT code, 10 runs (386 atoms): 437 to 824 s each on 16 vCPUs (AMD EPYC, Intel Xeon)."]}